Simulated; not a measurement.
{"formula": "MnCo5Zn6", "space_group": "Immm", "property": "plasma frequency and Fermi velocity", "method": {"name": "r²SCAN", "program": "The DFT code and BoltzTraP2 26.3.1", "known_error": "In our tests on 28 metals, its plasma frequencies missed the measured ones by 13% in the median and were mostly too high, most of all in the magnets Fe and FeSn, at 1.7 and 2.6 times the measured."}, "notes": ["BoltzTraP2 interpolated the bands from 840 irreducible k-points. The sums over the Fermi surface are at 300 K, without spin–orbit coupling. The plasma frequency is Drude's, unscreened. All electrons are taken to have one mean free path λ, which isn't calculated. Correlations that make electrons heavier are left out.", "These are the figures of the magnetic order that is given, and can change much with that order.", "The remaining notes are on the crystal's structure and ground state.", "r²SCAN puts the magnetic metals Cr, Fe and Co too low in energy beside many of their compounds, so one that has been made can seem unstable, most of all where that element is among its competing phases.", "r²SCAN can give a metal moments that are too large, or that the real one lacks, and can choose the wrong order."], "caution": "The crystal's structure or ground state is in some doubt; see the notes after the results.", "values": {"plasma_frequency_eV": 3.55, "rms_fermi_velocity_1e5_m_per_s": 3.79, "resistivity_times_mean_free_path_1e-16_ohm_m2": 15.9, "lowest_plasma_frequency_eV": 2.39, "highest_plasma_frequency_eV": 4.19, "resistivity_times_mean_free_path_along_best_axis_1e-16_ohm_m2": 12.5, "resistivity_times_mean_free_path_along_worst_axis_1e-16_ohm_m2": 29.4}, "structure": {"cell": {"a": 3.181, "b": 7.89, "c": 11.846}, "sites": [["Mn", "2a", 0, 0, 0], ["Co", "2d", 0.5, 0, 0.5], ["Co", "4i", 0, 0, 0.3356], ["Co", "4j", 0.5, 0, 0.1735], ["Zn", "4h", 0, 0.2433, 0.5], ["Zn", "8l", 0, 0.2489, 0.1665]], "relaxed_in": "r²SCAN", "starting_structure": "a calculated one from the Alexandria database"}, "ground_state": {"method": "r²SCAN", "program": "dft", "energy_above_hull_meV_per_atom": 48, "magnetic_order": "antiferromagnetic"}, "notes_on_the_results": {"notes": ["The plasma frequency is 4.19 eV along b, 3.82 along a and 2.39 along c, with a root mean square of 3.55. On their own k-mesh, these sums have 0.42 states per eV and atom at the Fermi level.", "The resistivity times λ is 12.5 × 10⁻¹⁶ Ω m² along b, 13.3 along a and 29.4 along c, with a harmonic mean of 15.9.", "The remaining notes are on the crystal's structure and ground state.", "The crystal's relaxation moved far from the starting structure."]}, "run_times": {"this_property": ["r²SCAN single point with band energies, 9 runs (24 atoms, 384 k-points, spin-polarised): from 75 s (bands at 138 k-points) to 4.7 min (bands at 320 k-points) on 16 vCPUs (Intel Xeon), summing to 23 min.", "BoltzTraP2, band interpolation and Boltzmann transport, 4 runs (24 atoms): from 5 s (18 bands, 60 irreducible k-points) to 11 s (20 bands, 840 irreducible k-points) on 4 vCPUs (AMD EPYC), summing to 29 s.", "Together these used 6.2 vCPU-hours."]}}